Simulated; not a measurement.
{"formula": "Sc5CoAl4", "space_group": "P4/mmm", "property": "optical response and colour of a metal", "method": {"name": "r²SCAN", "program": "dft", "known_error": "In our tests on 21 metals, its reflectance near 633 nm missed the measured one by 4 percentage points in the median, but by 19 to 28 in copper, TiN and AuAl₂, and in an earlier test by 38 in VN."}, "notes": ["The spectrum is that of independent particles, without local fields or spin–orbit coupling. The free electrons' damping isn't calculated, but taken as 0.1 eV. The transitions between bands are smeared by 0.1 eV, and their lifetimes, which would smooth peaks and dips, are left out.", "A reflectance is a flat surface's at normal incidence, and the colour is that of its mirror reflection in daylight. They and ε are means over polarisations. The film is free-standing and has that mean ε, and the sunlight is AM1.5G. The sphere is far smaller than the wavelength, and a value for a range is a mean over photon energy. The dip is the lowest clear local minimum from 390 to 750 nm, and its place is only rough.", "These are the figures of the magnetic order that is given, and can change much with that order. The plasma energy and colour can be far off if the moments are false.", "The lowest plasmon is taken as the first energy at which ε₁ rises through zero with an ε₂ under 2, or under 5 if that zero is sharp. The strongest peak of energy loss can lie far higher. Over 8 eV ε₁ often grazes zero, so the plasmon can be many eV wide, and another zero could have counted. Its energy hasn't been tested against measurement.", "The remaining notes are on the crystal's structure and ground state.", "r²SCAN puts the magnetic metals Cr, Fe and Co too low in energy beside many of their compounds, so one that has been made can seem unstable, most of all where that element is among its competing phases.", "r²SCAN can give a metal moments that are too large, or that the real one lacks, and can choose the wrong order."], "values": {"unscreened_plasma_energy_of_free_electrons_eV": 3.15, "least_unscreened_plasma_energy_over_polarisations_eV": 2.35, "polarisation_of_plasmon_and_onset": "across c", "lowest_plasmon_eV": 14.45, "interband_onset_eV": null, "reflectance_percent": {"450 nm": 53, "550 nm": 55, "633 nm": 55, "650 nm": 56}, "permittivity_at_633_nm": {"ε1": 3.2, "ε2": 25}, "dip_in_reflectance": {"wavelength_nm": 420, "reflectance_percent": 51}, "interband_ε2": {"0.5 eV": 24, "0.75 eV": 25, "1 eV": 21, "1.25 eV": 23, "1.5 eV": 28, "2 eV": 24, "3 eV": 16, "5 eV": 6.1}, "colour_CIELAB": {"L*": 79, "a*": -1, "b*": 2, "C*": 2}, "sunlight_absorbed_by_an_opaque_piece_percent": 46, "daylight_through_a_10_nm_film_percent": 19, "width_of_hyperbolic_range_eV": 0.0, "absorption_of_a_small_sphere_in_water_um2_per_um3": {"400 to 700 nm": 13, "700 to 1350 nm": 3.9}, "mean_interband_ε2_from_800_to_2500_nm": 24}, "structure": {"cell": {"a": 3.279, "c": 17.245}, "sites": [["Sc", "1a", 0, 0, 0], ["Sc", "2g", 0, 0, 0.207], ["Sc", "2g", 0, 0, 0.4135], ["Co", "1d", 0.5, 0.5, 0.5], ["Al", "2h", 0.5, 0.5, 0.1036], ["Al", "2h", 0.5, 0.5, 0.3103]], "relaxed_in": "r²SCAN", "starting_structure": "a calculated one from the Alexandria database"}, "ground_state": {"method": "r²SCAN", "program": "dft", "energy_above_hull_meV_per_atom": 3, "magnetic_order": "ferromagnetic"}, "notes_on_the_results": {"notes": ["The free electrons' plasma energy is 3.15 eV (3.5 across c and 2.3 along c). The plasmon is given for light polarised across c, where the crystal conducts best. That polarisation's ε₁ first rises through zero at 0.57 eV, but with an ε₂ of 21 that is too damped to count as a plasmon. The lowest zero that is sharp, or has little loss, is the plasmon at 14.45 eV.", "Up to 8 eV, the mean ε₂ of the transitions between bands has local peaks of 29 at 1.6 eV and 9.0 at 6.2 eV. For light polarised across c, the ε₂ of the transitions between bands is already over 1 at 0.3 eV, the lowest energy that is looked at, so no onset is given. A clear window, in which it stays under 1 just above the plasmon, is looked for only where the plasmon lies under 5 eV.", "The absorption of a small sphere of it in water has no strong, clear peak between 0.5 and 5 eV, but rises to 76 μm² per μm³ by 5 eV. The sphere's plasmon needs ε₁ near −3.5 and a small ε₂.", "From 2.37 eV to 2.58 eV, ε₁ is negative for one polarisation and positive for another, and that is the widest of several such stretches. But to count as hyperbolic it has to be larger in size than ε₂ in both, and no such range is 0.05 eV wide. Within that stretch it comes nearest at 2.48 eV, where ε is −2.5 + 21i across c and 0.79 + 17i along c."]}, "run_times": {"this_property": ["r²SCAN single point with independent-particle optics (10 atoms, 484 k-points, 242-point k-mesh for the optics, 130 bands, k·p interpolation between the k-points, spin-polarised): 54 s on 16 vCPUs (AMD EPYC)."]}}